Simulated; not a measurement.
{"formula": "YZn17Al", "space_group": "R3m", "property": "electric field gradients and quadrupole couplings", "method": {"name": "r²SCAN", "program": "dft", "known_error": "In our tests on 74 crystals, 83 quadrupole couplings of various elements lay typically 10% from the measured ones, and within 25% four times in five, though small ones can be far off."}, "notes": ["The gradients are for atoms at rest. Vzz is the tensor's principal value of largest size. A coupling is the size of eQVzz/h, for the isotope's tabulated quadrupole moment Q (Stone, IAEA, INDC(NDS)-0833, 2021). A site's number counts its element's sites in the structure's order."], "caution": "Some of these results are doubtful; see the notes after them.", "structure": {"cell": {"a": 8.733, "c": 13.274}, "sites": [["Y", "3a", 0, 0, 0.0003], ["Zn", "3a", 0, 0, 0.2391], ["Zn", "3a", 0, 0, 0.4347], ["Zn", "9b", 0.1636, 0.8364, 0.1594], ["Zn", "9b", 0.166, 0.834, 0.8325], ["Zn", "9b", 0.1669, 0.8331, 0.5137], ["Zn", "18c", 0.005, 0.3561, 0.0012], ["Al", "3a", 0, 0, 0.7514]], "relaxed_in": "r²SCAN", "starting_structure": "a calculated one from the Alexandria database"}, "values": {"sites": {"Y": {"Vzz_1e21_V_per_m2": 1.73, "asymmetry": 0.0}, "Zn1": {"Vzz_1e21_V_per_m2": -2.8, "asymmetry": 0.0, "isotope": "67Zn", "quadrupole_coupling_size_MHz": 8.27, "highest_NQR_line_MHz": 2.48}, "Zn2": {"Vzz_1e21_V_per_m2": -0.33, "asymmetry": 0.0, "isotope": "67Zn", "quadrupole_coupling_size_MHz": 0.979, "highest_NQR_line_MHz": 0.294}, "Zn3": {"Vzz_1e21_V_per_m2": 0.99, "asymmetry": 0.1, "isotope": "67Zn", "quadrupole_coupling_size_MHz": 2.92, "highest_NQR_line_MHz": 0.875}, "Zn4": {"Vzz_1e21_V_per_m2": 2.68, "asymmetry": 0.5, "isotope": "67Zn", "quadrupole_coupling_size_MHz": 7.91, "highest_NQR_line_MHz": 2.27}, "Zn5": {"Vzz_1e21_V_per_m2": 2.76, "asymmetry": 0.17, "isotope": "67Zn", "quadrupole_coupling_size_MHz": 8.13, "highest_NQR_line_MHz": 2.43}, "Zn6": {"Vzz_1e21_V_per_m2": 4.01, "asymmetry": 0.57, "isotope": "67Zn", "quadrupole_coupling_size_MHz": 11.8, "highest_NQR_line_MHz": 3.36}, "Al": {"Vzz_1e21_V_per_m2": 0.07, "asymmetry": 0.0, "Vzz_axis": "along c", "isotope": "27Al", "quadrupole_coupling_size_MHz": 0.261, "highest_NQR_line_MHz": 0.078}}}, "ground_state": {"method": "r²SCAN", "program": "dft", "energy_above_hull_meV_per_atom": 38, "magnetic_order": "none"}, "notes_on_the_results": {"notes": ["At Al, a coarser mesh of k-points changes the gradient by 31%.", "By Löwdin's projections, Al's p orbital along the axis of Vzz holds 1.04 electrons, and the two across it 1.11 each on average. These counts move charge from anions to cations, so they compare only between sites with like neighbours, and to about 0.03 electron. In our tests an imbalance of under 0.2 electron followed the gradient poorly.", "At Y, Zn1, Zn2, Zn3, Zn4, Zn5 and Zn6, a coarser mesh of k-points may change the gradient by up to a quarter, or by 0.04 × 10²¹ V/m² where it is small."]}, "run_times": {"this_property": ["r²SCAN single point with electric field gradients, 2 runs (19 atoms): 38 s (400 k-points) and 57 s (704 k-points) on 16 vCPUs (Intel Xeon).", "r²SCAN single point (19 atoms, 400 k-points): 24 s on 16 vCPUs (AMD EPYC).", "Together these used 32 vCPU-minutes."]}}